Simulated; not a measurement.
{"property": "XPS core-level shifts at a defect", "host": "rutile GeO₂", "formula": "GeO2", "space_group": "P4_2/mnm", "defect": "Cd on a site of Ge", "symbol": "Cd_Ge(-2)", "charge": -2, "series": ["Core-level shifts of the host's atoms around a guest on a site of Ge in rutile GeO₂"], "method": "Every value is calculated by DFT, and not measured, in the plane-wave PAW program VASP 6.6.1. The cell has 144 sites, on a lattice from r²SCAN in our DFT code, with one mean-value k-point, a cutoff of 410 eV, a finer grid for the density than usual and the PAW files Cd, Ge_d_GW and O. The start is the lowest state of this charge in an earlier search of many sites, shapes and spins, in r²SCAN and HSE06. Its relaxation is in the meta-GGA r²SCAN, as a closed shell. That state's bonds, charges and core levels are used to choose at most three atoms, within 5.5 Å of the defect. On that structure, r²SCAN, the screened hybrid HSE06 and the GGA PBEsol give each one's binding energy as the difference of two total energies (ΔSCF), without and with a whole core hole. Its electron leaves the cell, the valence electrons relax, and the atoms and the other core electrons are held. The hole has no spin, and there is no spin–orbit coupling. Such an energy holds a constant of the PAW file, so only its shift is given, from a reference in the same supercell. Our own code aligns each cell with the perfect one by its far atoms' core levels, and takes out the potential of a charged defect's images, as Kumagai and Oba's point charges (Phys. Rev. B 89, 195205) in the crystal's calculated static permittivity. Bader charges are from critic2, with the smooth valence density summed in the whole density's basins, so they can differ from all-electron ones. The warm-ups start from neutral atoms' density, which in a charged cell draws a harmless warning from VASP's mixer (BRMIX).", "definitions": "A positive shift is to a higher binding energy. It's that between two peaks of one sample, with one Fermi level, in the limit of few defects. A defect that moves the Fermi level also moves all the peaks together, which isn't counted. A charged defect's own potential is counted, with no screening by free carriers or by a nearby defect of the other sign. The initial-state part is from the Kohn–Sham core level in the ground state, and the screening part is the rest, which is negative where the electrons screen the hole better than at the reference. The final state is the one that an SCF with a closed shell reached, and there are no satellites, widths or intensities. Few atoms lie beside a dilute defect, so a shift doesn't show that its peak could be seen. A small v is a vacancy.", "lab_check": "This method missed its lab check, whose mark was a mean miss of 25%. On 36 shifts of a host's atom with one or two known bonds changed, r²SCAN's mean miss was 0.63 eV, or 56% of the measured shifts' mean size (59% in HSE06 and 52% in PBEsol). Of the 34 that were measured at 0.3 eV or more, it gave 33 the right sign and 1 almost no shift, but it gave the smaller shift of Si–H in silicon the wrong sign. All are lines of O, C, Si, Ge or As, so no metal's line was checked, and none was measured at a lone defect in a bulk crystal. They are of the same bond at a surface, at an interface or in a film, where its strain, screening and charge differ. Our shift was too large in 13 of the 14 where our defect was charged (mostly O–H), and too small in 15 of the 22 where it was neutral. On 6 shifts between two forms of a guest, mostly in heavily doped or implanted samples, r²SCAN's mean miss was 2.55 eV (89%), with every sign right. Most of that miss is from two shifts in SiO₂ between forms of opposite charge, which it made about 2.5 times too large.", "known_error": "In our tests in r²SCAN, a cell about twice as large moved 35 shifts at 16 charged defects by a mean 0.02 eV (1.5% of their mean size) and at most 0.08, and 12 shifts at 6 neutral ones by a mean 0.04 eV (6%) and at most 0.15, at a deep defect in silicon. A cutoff of 600 eV with harder PAW files for the light elements moved 20 shifts by a mean 0.01 eV (0.7%). Like atoms' core levels in the perfect cells differ by up to 0.04 eV, and mostly by under 0.01, so a shift of under 0.1 eV means little. Searching 47 defects again, with three times the random moves, found a state that was over 0.1 eV lower at 5 of their 154 stable charges (3%), all in oxides.", "notes": ["Cd's own line isn't given, as this defect is the reference for Cd's other forms in this crystal."], "lines": [{"line": "O 1s", "atom": "O6", "which": "the O whose bonds the defect changes most, or one of several such, which is on or near a site of its own, 2.1 Å from the nearest part of the defect", "neighbours_in_r²SCAN": "2 Ge at 1.79 to 1.80 Å and 1 Cd at 2.14 Å", "Bader_charge_in_r²SCAN_e": -1.31, "against": "the line of O in the perfect crystal", "shift_eV": {"r²SCAN": -1.69, "HSE06": -1.7, "PBEsol": -1.6}, "agreement_between_methods": "The three methods agree on the sign. They span 0.10 eV, or 6% of their mean size.", "parts_in_r²SCAN_eV": {"initial_state": -1.85, "screening": 0.16}, "alignment_and_images_included_in_r²SCAN_eV": -0.53, "reference_sites_in_r²SCAN": [{"neighbours": "3 Ge at 1.88 to 1.91 Å", "Bader_charge_e": -1.29}]}, {"line": "Ge 2p", "atom": "Ge8", "which": "of the Ge at and around the defect, the one with the largest initial-state shift, which is on or near a site of its own, 2.9 Å from the nearest part of the defect", "neighbours_in_r²SCAN": "6 O at 1.80 to 1.94 Å", "Bader_charge_in_r²SCAN_e": 2.61, "against": "the line of Ge in the perfect crystal", "shift_eV": {"r²SCAN": -0.96, "HSE06": -0.97, "PBEsol": -0.92}, "agreement_between_methods": "The three methods agree on the sign. They span 0.05 eV, or 5% of their mean size.", "parts_in_r²SCAN_eV": {"initial_state": -0.99, "screening": 0.03}, "alignment_and_images_included_in_r²SCAN_eV": -0.52, "reference_sites_in_r²SCAN": [{"neighbours": "6 O at 1.88 to 1.91 Å", "Bader_charge_e": 2.58}]}], "structure_in_r²SCAN": {"shape": "One Cd lies on a 6-fold site of Ge, with 6 O at 2.10 to 2.14 Å.", "largest_force_eV_per_Å": 0.02, "nearest_and_most_shifted_atoms": {"columns": "atom, x, y and z (Å from the defect's middle), Bader charge (e), and initial-state shift (eV; Ge 2p and O 1s) from its own site in the perfect crystal, or for one of the defect's own atoms from its reference", "rows": ["Cd1 0.000 0.000 0.000 +1.37 –", "O2 1.484 1.489 0.000 -1.27 -1.45", "O3 -1.490 -1.484 0.000 -1.27 -1.45", "O4 0.932 -0.933 1.677 -1.31 -1.85", "O5 0.932 -0.934 -1.678 -1.31 -1.85", "O6 -0.936 0.936 1.676 -1.31 -1.85", "O7 -0.936 0.936 -1.676 -1.31 -1.85", "Ge8 -0.003 0.002 2.900 +2.61 -0.99", "Ge9 -0.002 0.002 -2.900 +2.61 -0.99", "O10 3.043 -1.339 0.000 -1.30 -0.50", "O11 1.339 -3.044 0.000 -1.30 -0.50", "O12 -3.048 1.342 0.000 -1.30 -0.50", "O13 -1.343 3.048 0.000 -1.30 -0.50", "Ge14 2.192 -2.193 1.464 +2.58 -0.68", "Ge15 2.193 -2.193 -1.465 +2.58 -0.68", "Ge16 -2.196 2.196 1.464 +2.58 -0.68"]}, "primitive_cell_Å": ["0.0000 0.0000 2.8701", "4.4116 0.0000 0.0000", "0.0000 4.4116 0.0000"], "supercell_matrix": [[3, 0, 2], [-3, 2, 0], [-3, 0, 2]], "nearest_image_Å": 12.3}, "run_times": ["r²SCAN relaxation in VASP, with core levels and a triplet's single point (144 atoms): 882 s on 16 vCPUs (AMD EPYC).", "r²SCAN relaxation of the perfect cell in VASP, with core levels (144 atoms): 446 s on 16 vCPUs (AMD EPYC).", "r²SCAN single point in VASP, and its Bader charges in critic2, 2 runs (144 atoms): 471 to 815 s each on 16 vCPUs (AMD EPYC, Intel Xeon).", "r²SCAN single points without a core hole and with each, in VASP, from a semilocal warm-up, 3 runs (144 atoms): 334 to 545 s each on 16 vCPUs (AMD EPYC, Intel Xeon).", "HSE06 single point without a core hole, in VASP, from a semilocal warm-up, 2 runs (144 atoms): 1,115 to 1,291 s each on 16 vCPUs (AMD EPYC).", "HSE06 single point with a core hole, in VASP, from a semilocal warm-up, 4 runs (144 atoms): 765 to 1,353 s each on 16 vCPUs (AMD EPYC, Intel Xeon).", "PBEsol single points without a core hole and with each, in VASP, from a semilocal warm-up, 3 runs (144 atoms): 226 to 655 s each on 16 vCPUs (AMD EPYC, Intel Xeon).", "PBEsol single point without a core hole, in VASP, from a semilocal warm-up (144 atoms): 263 s on 16 vCPUs (AMD EPYC)."]}